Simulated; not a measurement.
{"material": "ZnO with Li on 25% of the cation sites and Y on 25% of the cation sites, stress-free", "series": ["ZnO with 12 Li on cation sites and 12 X on cation sites, in a cell of 48 formula units, stress-free: the element X changes", "ZnO with n Li on cation sites and n Y on cation sites, in a cell of 48 formula units, stress-free: the number n changes"], "method": "Plane-wave PAW DFT in our DFT code, with static nuclei, in a neutral periodic cell of 48 formula units, Zn24Li12Y12O48. Structures were searched with the learned potential PET-MAD, which also proposed the steps, and relaxed on r²SCAN+rVV10's forces at the k-point (¼, ¼, ¼). Values in r²SCAN, PBEsol and LDA are each relaxed again in that functional, on its own lattice, and HSE06's are single points on the r²SCAN+rVV10 structures. Energies, gaps and charges are taken on four k-points that include Γ, after a search for lower electronic states, which also tries spin in the main method, and in the others if the gap is narrow. A gap is between the last filled and the first empty level there, a defect's included. The smooth cutoff is centred at 570 eV, or 510 eV in HSE06. The cell's size and c/a are free, and it keeps its hexagonal or cubic shape. The cations are in one fixed quasi-random arrangement. Coordinations are Hoppe's effective ones, with their weighted bond lengths. Rock salt and zinc blende have a quasi-random arrangement of their own. Two cells' levels are lined up by the mean electrostatic potential at their O atoms. There is no vibrational, surface or interface energy.", "known_errors": ["The checks against measurements give mean differences, for r²SCAN+rVV10 unless another method is named. Our marks were set beforehand. A value's is in brackets, and changes between compositions or stresses have to be within 50% of their size, with 80% going the right way.", "The lattice constant a, against AlScN and GaScN films: 0.8% off on 13 values (mark 1%); the changes are 31% off; 9 of 9 go the right way. This met our marks.", "The ratio c/a, against AlScN, AlBN, GaScN and ZnMgO films: 0.9% off on 20 values (mark 1.5%); the changes are 33% off; 12 of 12 go the right way. This met our marks.", "The HSE06 gap, against AlScN, AlBN, AlYN and ZnMgO films: 12% off on 13 values (mark 10%); the changes are 39% off; 7 of 8 go the right way. This missed our marks.", "The dopant's share past which rock salt is lower than wurtzite, against where it first appears in films: 33% off on 4 values (mark 25%). This missed our marks. It's 49% against 35 to 40% in AlScN, 37% against 58% in ZnMgO, and 19% against 30% in AlCrN.", "Other dopants weren't checked, nor the effects of vacancies or strain.", "VASP's r²SCAN+rVV10 differs by 1% on 7 energies (of 339 meV per formula unit on average).", "In undoped crystals, on 33 energies (of 350 meV per formula unit on average), the differences from the RPA are 3% for r²SCAN+rVV10, 5% for r²SCAN, 9% for PBEsol, 6% for LDA and 4% for HSE06.", "A doped cell's stress-free phases are searched twice, the second time harder. So a lower form may remain.", "Another quasi-random arrangement of the dopants changed 36 energies between phases by 5% on average, and 27 meV per formula unit at most."], "phases": {"wurtzite": {"search": "PET-MAD relaxed 51 starts, of which 21 kept this phase, and r²SCAN+rVV10 refined 2.", "not_found": "In r²SCAN+rVV10 it had 1 of its 24 columns turn over. It ended with a mean buckling of 0.46 Å, 1 column flat, and its atoms 0.30 Å rms sideways from their sites. That end lies at +42.5 meV per formula unit from the rock salt phase."}, "rock salt": {"search": "PET-MAD relaxed 51 starts, of which 51 kept this phase, and r²SCAN+rVV10 refined 3.", "r²SCAN+rVV10": {"a_A": 4.417, "volume_per_cation_site_A3": 21.55, "by_element": {"Zn": {"coordination": 5.5, "bond_A": 2.137, "bader_charge_e": 1.29}, "Y": {"coordination": 5.8, "bond_A": 2.238, "bader_charge_e": 2.16}, "Li": {"coordination": 4.4, "bond_A": 2.126, "bader_charge_e": 0.9}, "O": {"coordination": 5.4, "bond_A": 2.172, "bader_charge_e": -1.41}}}, "r²SCAN": {"a_A": 4.436}, "PBEsol": {"a_A": 4.421}, "LDA": {"a_A": 4.367}, "gap_eV": {"r²SCAN+rVV10": 2.86, "r²SCAN": 2.84, "PBEsol": 2.2, "LDA": 2.39, "HSE06": 3.98}}, "zinc blende": {"search": "PET-MAD relaxed 27 starts, of which 0 kept this phase, and r²SCAN+rVV10 refined 2.", "not_found": "In r²SCAN+rVV10 it distorted past our own limit of 0.40 Å rms. It ended 0.50 Å rms from that lattice's sites. That end lies at +113.2 meV per formula unit from the rock salt phase."}}, "r²SCAN+rVV10_structure_of_the_wurtzite_start's_end": {"cell_A": [[10.126, 0.0, 0.0], [0.0, 11.692, 0.0], [0.0, 0.0, 10.132]], "fractional_positions": {"Zn": "0.9893 0.0050 0.0028; 0.1594 0.2346 0.0021; 0.0013 0.0195 0.4733; 0.1636 0.2389 0.5016; 0.0076 0.1632 0.7472; 0.1764 0.4061 0.7547; 0.0099 0.6685 0.2587; 0.9932 0.5066 0.5379; 0.9840 0.6615 0.7494; 0.3154 0.1675 0.2538; 0.5056 0.4025 0.2579; 0.4998 0.2411 0.5255; 0.4919 0.9349 0.2308; 0.4695 0.9513 0.7507; 0.8380 0.2426 0.9958; 0.6647 0.0084 0.4852; 0.8263 0.2443 0.5110; 0.6652 0.1598 0.7623; 0.8187 0.3978 0.7440; 0.6560 0.4823 0.0028; 0.8398 0.9169 0.2492; 0.6762 0.4923 0.5013; 0.8318 0.7437 0.4849; 0.6842 0.6415 0.7729", "Li": "0.0106 0.1430 0.2327; 0.2220 0.4099 0.1531; 0.1612 0.9355 0.2388; 0.1776 0.9552 0.7506; 0.3172 0.0172 0.0020; 0.3320 0.0050 0.4666; 0.3164 0.1908 0.7405; 0.5031 0.4292 0.7427; 0.3362 0.5060 0.9274; 0.3210 0.6559 0.7588; 0.6731 0.9965 0.9963; 0.8361 0.7634 0.0098", "Y": "0.9921 0.4940 0.9791; 0.1443 0.7757 0.9664; 0.1705 0.7902 0.5304; 0.4793 0.2538 0.9572; 0.5080 0.7653 0.9573; 0.3241 0.6676 0.2144; 0.3244 0.4875 0.4832; 0.5019 0.7735 0.5326; 0.6702 0.1673 0.2217; 0.9836 0.3596 0.3004; 0.6774 0.6540 0.2233; 0.8357 0.9189 0.7283", "O": "0.9904 0.9963 0.1921; 0.1550 0.2591 0.1979; 0.9905 0.1843 0.4302; 0.1329 0.4097 0.4605; 0.0126 0.0087 0.6728; 0.1557 0.2533 0.6909; 0.9947 0.1674 0.9387; 0.1812 0.4081 0.9550; 0.0307 0.5127 0.1885; 0.1507 0.7632 0.1897; 0.0041 0.6644 0.4620; 0.1568 0.9412 0.4251; 0.9938 0.4906 0.7324; 0.1500 0.7418 0.7388; 0.9706 0.6708 0.9441; 0.1572 0.9487 0.9320; 0.3321 0.0120 0.1926; 0.4803 0.2513 0.1815; 0.3349 0.1799 0.4515; 0.5168 0.4025 0.4596; 0.3390 0.8993 0.6327; 0.5015 0.2422 0.7217; 0.3058 0.1638 0.9206; 0.4940 0.4336 0.9326; 0.3425 0.4907 0.2559; 0.5053 0.7620 0.1838; 0.3326 0.6800 0.4479; 0.5140 0.9273 0.4238; 0.3224 0.5017 0.6994; 0.5182 0.7288 0.7424; 0.3247 0.6690 0.9820; 0.4926 0.9453 0.9340; 0.6730 0.9871 0.1916; 0.8571 0.2457 0.1884; 0.6651 0.1719 0.4427; 0.8444 0.4133 0.4664; 0.6462 0.0042 0.6849; 0.8287 0.2341 0.7024; 0.6709 0.1625 0.9667; 0.8131 0.4009 0.9399; 0.6648 0.4741 0.1973; 0.8507 0.7520 0.2157; 0.6642 0.6600 0.4441; 0.8316 0.9156 0.4646; 0.6744 0.4941 0.6944; 0.8239 0.7348 0.6849; 0.6839 0.6555 0.9802; 0.8338 0.9156 0.9356"}}, "run_times": ["one phase's search with PET-MAD, and its r²SCAN+rVV10 relaxations in our DFT code, 6 runs (96 atoms): 200 to 647 s each on 8 vCPUs (AMD EPYC 9755, Intel Xeon).", "r²SCAN+rVV10 single points in our DFT code, with a search for lower electronic states and Bader charges (96 atoms): 716 s on 8 vCPUs (AMD EPYC 9755).", "the phases, bands and saddle relaxed again in r²SCAN, in our DFT code, with steps from PET-MAD (96 atoms): 69 s on 8 vCPUs (AMD EPYC 9755).", "r²SCAN single points in our DFT code, with a search for lower electronic states (96 atoms): 64 s on 8 vCPUs (AMD EPYC 9755).", "the phases, bands and saddle relaxed again in PBEsol, in our DFT code, with steps from PET-MAD (96 atoms): 50 s on 8 vCPUs (AMD EPYC 9755).", "PBEsol single points in our DFT code, with a search for lower electronic states (96 atoms): 18 s on 8 vCPUs (AMD EPYC 9755).", "the phases, bands and saddle relaxed again in LDA, in our DFT code, with steps from PET-MAD (96 atoms): 44 s on 8 vCPUs (AMD EPYC 9755).", "LDA single points in our DFT code, with a search for lower electronic states (96 atoms): 16 s on 8 vCPUs (AMD EPYC 9755).", "HSE06 single points in our DFT code, with a search for lower electronic states (96 atoms): 12 s on one H100."]}